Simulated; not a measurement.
{"formula": "AgPt2S3", "space_group": "P-3m1", "property": "relaxed structure and formation energy", "method": {"name": "r²SCAN", "program": "our DFT code", "known_error": "On compounds other than oxides and halides in our tests, it missed measured formation enthalpies by 0.06 eV per atom and volumes by 1.6% on average. Its competing phases and elements may have used any of our builds. Put on one zero, their energies agreed within 0.13 meV per atom in nine of ten, but about one magnetic run in fifty ended in another state."}, "notes": ["A learned potential took the relaxation's first steps, and DFT finished it. No distortion of lower symmetry was looked for, except any that an order of spins or orbitals brings, so the crystal may be unstable against one.", "The values with spin–orbit coupling rest on a further run, with no atom moved. All the others leave it out. In our tests on six compounds, our DFT code and VASP differed by 0.01 eV per atom on average in the coupling's effect on the formation energy.", "The hull is built from a list of measured and predicted phases of these elements, in the same method. Most of those were relaxed by a learned potential and then loosely by DFT, which in a few left the potential's cell as it was.", "In our tests the cohesive energies of 22 transition metals missed by 0.4 eV per atom on average, and a compound carries its elements' errors in proportion.", "A label such as Pt1 counts that element's sites, in the structure's order.", "The formation energy is relative to fcc Ag, fcc Pt and orthorhombic S₈.", "Our list of phases has no other structure of this formula, so none was compared.", "r²SCAN puts Cu's and Ag's filled d levels too high, so such a compound's gap is typically 0.6 to 1.1 eV too narrow, and can close."], "caution": "Some of these results are doubtful; see the notes after them.", "structure": {"cell": {"a": 7.096, "c": 5.154}, "sites": [["Ag", "2d", "1/3", "2/3", 0.3771], ["Pt", "1a", 0, 0, 0], ["Pt", "3e", 0.5, 0, 0], ["S", "6i", 0.1727, 0.8273, 0.7713]], "relaxed_in": "r²SCAN", "before_relaxation": {"source": "a guess, made by putting other elements into a structure that a learned potential had relaxed, and scaling its cell", "space_group": "P-3m1", "cell": {"a": 7.171, "c": 5.066}, "sites": [["Ag", "2d", "1/3", "2/3", 0.354], ["Pt", "1a", 0, 0, 0], ["Pt", "3e", 0.5, 0, 0], ["S", "6i", 0.1727, 0.8273, 0.7582]]}}, "values": {"formation_energy_eV_per_atom": -0.419, "energy_above_hull_meV_per_atom": 0, "cohesive_energy_eV_per_atom": 4.27, "band_gap_eV": 0.46, "gap_is_direct": false, "least_direct_gap_eV": 0.65, "density_g_per_cm3": 8.78, "volume_Å3_per_atom": 18.73, "magnetic_order": "none", "formation_energy_with_spin_orbit_eV_per_atom": -0.407, "band_gap_with_spin_orbit_eV": 0.43, "least_direct_gap_with_spin_orbit_eV": 0.54, "dimensions_of_bonding": 3, "is_polar": false, "nearest_neighbours_Å": {"Pt–S": 2.33, "Ag–Pt": 2.82}, "neighbours": {"Ag": "3 Pt at 2.82 Å and 3 S at 2.83 Å", "Pt1": "6 S at 2.43 Å [PtS₆ octahedron, angles 82 to 98°]", "Pt2": "4 S at 2.33 Å and 2 Ag at 2.82 Å [PtS₄ square, angles 86 to 94°]", "S": "3 Pt (2 at 2.33 and 1 at 2.43 Å) and 1 Ag at 2.83 Å"}, "shortest_distances_of_other_pairs_Å": {"Pt–Pt": 3.55}, "lowest_mixture_of_other_formulas": [{"formula": "PtS", "space_group": "P4_2/mmc", "share_of_atoms": 0.5, "formation_energy_eV_per_atom": -0.546, "structure_is_from": "the Materials Project"}, {"formula": "Ag2S", "space_group": "Cmcm", "share_of_atoms": 0.25, "formation_energy_eV_per_atom": -0.125, "structure_is_from": "the Materials Project"}, {"formula": "PtS2", "space_group": "P-3m1", "share_of_atoms": 0.25, "formation_energy_eV_per_atom": -0.45, "structure_is_from": "the Materials Project"}], "energy_above_that_mixture_meV_per_atom": -2}, "notes_on_the_results": {"notes": ["With a gap as narrow as this crystal's, r²SCAN can put the wrong valley lowest, as it does in Ge.", "Through its 3 S, Ag shares edges with 3 Pt, and corners with 3 Pt. Through its 6 S, Pt1 shares edges with 6 Pt, and corners with 6 Ag. Through its 4 S, Pt2 shares edges with 2 Ag and 2 Pt, and corners with 4 Pt (Pt–S–Pt 99°).", "No moments survive from a start with parallel spins.", "The band gap is indirect, from a point near k = (0.33, 0.33, 0.29) to L. The least direct gap lies at a point near k = (0.47, 0, 0.05). Here k is in the reciprocal axes of the conventional cell."]}, "run_times": {"relaxation_and_ground_state": ["The learned potential PET-MAD, first guess at the structure, which DFT may not use (12 atoms): 11 s on 4 vCPUs (AMD EPYC).", "Our DFT code, r²SCAN single point, 4 runs (12 atoms): from 8 s (60 k-points) to 16 s (288 k-points) on 4 vCPUs (AMD EPYC), summing to 51 s.", "Our DFT code, r²SCAN relaxation (12 atoms, 96 k-points, 6 steps): 19 s on 4 vCPUs (AMD EPYC).", "Our DFT code, r²SCAN single point with band energies (12 atoms, 150 k-points, bands at 71 k-points): 9 s on 16 vCPUs (AMD EPYC).", "Our DFT code, r²SCAN single point with band energies, 2 runs (12 atoms, 150 k-points): 11 s (bands at 12 k-points) and 17 s (bands at 46 k-points) on 4 vCPUs (AMD EPYC).", "Our DFT code, r²SCAN+SOC single point with band energies (12 atoms, 60 k-points, bands at 11 k-points): 9 s on 16 vCPUs (AMD EPYC).", "Together these used 12 vCPU-minutes."]}}